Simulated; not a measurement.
{"material": "amorphous Ge₂₀P₁₀Se₇₀", "nominal_atomic_percent": {"Ge": 20.0, "P": 10.0, "Se": 70.0}, "how_its_cells_were_made": "A learned potential (a NEP) cooled 6 melts of about 100 atoms (starting temperature 1200 K) at 0.7 K/ps, under 0.3 GPa, and another, PET-MAD, annealed them. VASP, in r²SCAN+rVV10 without spin, then relaxed each glass's atoms and volume at 0 K. The melts were cooled under a load, which was chosen to bring six trial glasses near their measured densities. So fast a quench leaves more disorder than a real glass has, and the composition may really crystallise or unmix.", "cell": "Number 1 of 6. One cell's values scatter about the glass's.", "atoms_in_the_cell": {"Ge": 20, "P": 10, "Se": 70}, "structure": {"method": "A learned potential's quench, last relaxed in r²SCAN+rVV10 by our DFT code.", "cubic_cell_side_angstrom": 14.414, "positions_angstrom": {"Ge": [[12.55, 7.3, 7.14], [3.1, 12.05, 10.18], [9.09, 7.72, 12.14], [5.44, 4.48, 5.99], [2.26, 2.19, 2.48], [2.3, 13.31, 3.15], [6.86, 7.95, 14.3], [10.18, 13.15, 14.22], [11.2, 1.98, 13.84], [0.45, 5.35, 2.48], [6.53, 6.09, 2.85], [8.09, 10.96, 1.33], [0.18, 10.51, 3.47], [1.35, 9.49, 11.93], [12.27, 0.23, 8.27], [13.79, 4.9, 8.57], [6.47, 2.18, 12.88], [13.73, 13.15, 5.48], [9.15, 8.77, 4.16], [5.69, 10.16, 8.82]], "P": [[3.73, 0.98, 11.33], [2.05, 6.55, 12.96], [7.69, 1.81, 6.34], [8.1, 4.11, 0.39], [11.65, 7.68, 10.35], [9.39, 13.33, 6.78], [8.12, 11.5, 6.67], [4.77, 5.14, 12.04], [13.16, 2.49, 10.68], [0.79, 1.76, 9.9]], "Se": [[12.45, 0.69, 5.95], [11.2, 8.77, 8.42], [12.63, 5.2, 1.65], [10.84, 12.75, 8.51], [5.37, 6.36, 0.78], [4.98, 10.88, 11.0], [1.31, 10.47, 9.78], [9.96, 9.79, 2.16], [11.76, 3.35, 2.79], [9.12, 7.2, 0.05], [7.8, 0.14, 7.91], [13.0, 12.26, 3.4], [7.92, 11.04, 8.89], [10.79, 9.32, 11.73], [1.02, 4.87, 4.73], [9.98, 0.39, 12.55], [7.64, 12.97, 2.46], [10.24, 4.15, 13.84], [2.36, 11.02, 2.62], [1.23, 7.52, 1.79], [4.29, 10.82, 7.11], [9.82, 13.8, 2.11], [7.64, 1.88, 0.54], [5.46, 2.09, 6.09], [2.51, 13.58, 11.9], [6.78, 8.21, 11.95], [5.84, 4.21, 10.23], [13.38, 1.92, 12.84], [1.6, 13.76, 5.39], [11.28, 2.08, 9.48], [8.29, 3.5, 7.72], [10.56, 6.85, 4.38], [7.75, 3.72, 11.53], [14.35, 14.13, 9.33], [12.29, 1.42, 1.52], [1.86, 4.03, 1.07], [6.16, 7.88, 8.41], [0.77, 3.05, 8.0], [1.19, 0.23, 1.58], [3.87, 5.11, 7.66], [2.71, 5.36, 11.06], [4.53, 3.35, 13.52], [8.42, 4.63, 2.62], [9.89, 6.17, 10.58], [13.34, 4.69, 10.91], [12.6, 7.93, 4.86], [8.68, 11.51, 13.5], [13.38, 11.26, 6.91], [6.92, 7.96, 4.34], [1.26, 2.5, 4.64], [0.67, 10.04, 5.8], [11.76, 5.06, 7.36], [6.07, 9.82, 1.12], [0.87, 11.13, 13.56], [3.72, 13.13, 8.16], [13.74, 8.89, 1.92], [9.89, 10.32, 5.83], [4.08, 7.42, 7.34], [7.68, 5.28, 6.3], [12.46, 12.61, 0.19], [4.57, 1.64, 2.25], [0.1, 7.47, 12.18], [4.58, 5.29, 3.94], [13.57, 12.4, 12.51], [0.33, 6.99, 8.08], [5.89, 0.25, 11.63], [4.53, 14.06, 3.51], [3.31, 8.47, 12.82], [3.42, 1.16, 9.12], [8.75, 1.53, 4.56]]}}, "density": {"method": "The volume that VASP's r²SCAN+rVV10 gave after the learned potential's quench.", "known_error": "It was about 4% under the measured density in 32 chalcogenide glasses and films.", "g_per_cm3": 4.04}, "thermal_conductivity": {"method": "Calculated by the harmonic theory of Allen and Feldman, in r²SCAN+rVV10 without spin, by our plane-wave PAW DFT code. That relaxed the cell's atoms again at its volume, to 0.003 eV/Å, and found its force constants by perturbation theory, at 300 eV and Γ. They were interpolated to 4×4×4 wavevectors, with the long-ranged forces of the Born charges. A mode's diffusivity sums its couplings to the others by the heat flux, and we gave that sum's delta function a Gaussian's standard deviation of 0.42 meV, which is four spacings of the lower half of the modes. The modes have Bose–Einstein statistics, and the structure is frozen at every temperature. Anharmonicity, the long free paths of sound waves, any electrons' heat and a film's interfaces are left out.", "known_error": "It usually reads low, and it failed its check on changes. For about 35 chalcogenide glasses and films at room temperature, it gave a median of about 0.75 of the measured value, and 0.6 to 1.15 for eight in ten. Most bulk selenides read about 0.7, as did Ge₂Sb₂Te₅, the best-measured film, while one laboratory's films and two Te-rich glasses mostly read high. It followed the changes among bulk Ge–Ga–Se glasses, but among like tellurides it did worse than assuming none. Other temperatures are unchecked, and many such glasses soften or crystallise below 600 K.", "at_300_k_w_per_m_k": 0.154, "along_x_y_and_z_at_300_k_w_per_m_k": [0.119, 0.208, 0.136], "by_temperature_w_per_m_k": {"100 K": 0.138, "150 K": 0.147, "200 K": 0.151, "250 K": 0.153, "300 K": 0.154, "400 K": 0.156, "500 K": 0.156, "600 K": 0.156}}, "dielectric_response": {"method": "Perturbation theory in r²SCAN+rVV10 by our DFT code, on one shifted k-point, with the ions' part from the harmonic modes at Γ. One soft mode can dominate that part in a cell.", "known_error": "These weren't checked against measurements, and defect levels in a quenched cell's gap can inflate them. In 99 chalcogenide cells the electronic constant was a median 6% above that of a method in VASP, and the static one 9%.", "electronic_dielectric_constant": 6.46, "static_dielectric_constant": 9.79, "mean_born_charges_e": {"Ge": 2.36, "P": 1.43, "Se": -0.88}}, "run_times": ["r²SCAN+rVV10 relaxation, perturbation theory with a field and Allen–Feldman sums in our DFT code (100 atoms): 964 s on 16 vCPUs (AMD EPYC)."]}